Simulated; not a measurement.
{"formula": "CuInSe2", "space_group": "I-42m", "property": "refractive index and optical absorption", "method": {"name": "r²SCAN+rVV10 by independent particles, moved to HSE06's gap, without excitons, local fields, phonons or spin–orbit coupling", "program": "dft", "known_error": "In our tests on 54 crystals with direct gaps over 1.2 eV, it missed the refractive index measured below the gap by 3% on average, while Abbe numbers were about a quarter too high, and absorption near the edge was often only half the measured."}, "notes": ["The onsets share the error of HSE06's gap. In our tests on 80 compounds of Cu or Ag, HSE06 missed the measured gap by 0.35 eV on average, and was usually too narrow.", "The remaining notes are on the crystal's structure and ground state.", "r²SCAN+rVV10 puts Cu's and Ag's filled d levels too high, so such a compound's gap is typically 0.6 to 1.1 eV too narrow, and can close."], "structure": {"cell": {"a": 5.754, "c": 12.373}, "sites": [["Cu", "4e", 0, 0, 0.1001], ["In", "4d", 0, 0.5, 0.25], ["Se", "8i", 0.2231, 0.2231, 0.3831]], "relaxed_in": "r²SCAN+rVV10", "starting_structure": "a calculated one from the Open Quantum Materials Database"}, "values": {"refractive_index_at_long_wavelengths": 2.62, "electronic_permittivity": 6.89, "refractive_index_at_589_nm": 2.89, "refractive_index_at_589_nm_by_polarisation": {"across c": 2.84, "along c": 3.0}, "birefringence_at_long_wavelengths": 0.088, "birefringence_at_589_nm": 0.161, "abbe_number": null, "onset_of_direct_absorption_at_1_per_μm_eV": 2.46, "onset_above_band_gap_eV": 0.34, "onset_of_direct_absorption_at_10_per_μm_eV": 2.95, "direct_absorption_at_589_nm_per_μm": 0, "efficiency_of_an_ideal_solar_cell_0.5_μm_thick_by_direct_absorption_percent": 11.3}, "measured": ["Measured on CuInSe2 (I-42d): electronic permittivity 8.1 (high frequency).", "Measured on CuInSe2 (chalcopyrite, I-42d): electronic permittivity 8.1 (300 K).", "Measured on CuInSe2 (chalcopyrite, I-42d): refractive index 2.7 (at 1400 nm, 300 K).", "Measured on CuInSe2 (chalcopyrite, I-42d): refractive index 2.937 (single crystal, at 1378 nm, in the basal plane, 300 K, spectroscopic ellipsometry).", "Measured on CuInSe2 (I-42d): refractive index 2.95 (at 1378 nm, along c, spectroscopic ellipsometry).", "Measured on CuInSe2 (chalcopyrite, I-42d): refractive index 2.9.", "Measured on CuInSe2 (chalcopyrite, I-42d): refractive index 2.8 (at 600 nm)."], "ground_state": {"method": "r²SCAN+rVV10", "program": "dft", "energy_above_hull_meV_per_atom": 92, "magnetic_order": "none"}, "notes_on_the_results": {"notes": ["Every transition is moved up by 0.58 eV, which makes the least direct gap 2.38 eV, as in HSE06. The band gap in HSE06 is 2.11 eV, and without phonons nothing is absorbed between the two.", "The transition across r²SCAN+rVV10's least direct gap, at Γ, is allowed: its Kane energy 2|p|²/m is 1.17 eV, as a mean over polarisations (0.00 across c and 3.5 along c). Another strong transition lies only 0.07 eV higher, and isn't counted.", "Some polarisation reaches 1 per μm at 2.40 eV, and at 2.49 eV all of them do, a spread of 0.09 eV. By axis, it is first reached at 2.49 eV across c and 2.40 eV along c.", "Up to 9 eV, the mean ε₂, smoothed, has peaks of 10 at 4.2 eV and 8.6 at 6.1 eV.", "The mean index rises by 0.3218 from 656 to 486 nm, for an Abbe number of 5.9, which doesn't count, since the crystal absorbs at or near those wavelengths.", "Sunlight (AM1.5G) offers 12.2 mA/cm² above the band gap of 2.11 eV, of which a film 500 nm thick on a mirror, with no reflection at its front, absorbs 6.8 by direct transitions. With only the radiative loss of a perfect absorber with that gap, a film's efficiency would be 11.3%.", "The remaining notes are on the crystal's structure and ground state.", "The crystal lies 92 meV per atom above another structure of this formula, a measured one (COD 1563481) in space group I-42d."]}, "run_times": {"this_property": ["HSE06 single point with band energies (8 atoms, 75 k-points, bands at 7 k-points): 43 s on 16 vCPUs (AMD EPYC).", "r²SCAN+rVV10 single point with independent-particle optics, 2 runs (8 atoms, 75 k-points): 25 s (1 k-point for the optics, 15 empty bands) and 2.1 min (38 empty bands) on 4 vCPUs (AMD EPYC).", "Together these used 22 vCPU-minutes."]}}